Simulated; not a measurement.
{"conductor": "Al (fcc)", "boundary": "Σ27 (115)[1-10] symmetric tilt boundary", "disorientation_deg": 31.6, "series": ["The resistance of grain boundaries in Al (fcc): symmetric tilt about [1-10]", "The resistance of the Σ27 (115)[1-10] symmetric tilt boundary in cubic conductors"], "method": "Landauer transmission at zero bias between two semi-infinite perfect crystals, from plane-wave PAW DFT in our DFT code, in r²SCAN, PBEsol and LAK (the meta-GGA of Lebeda, Aschebrock and Kümmel), all on one structure. The junction's potential comes from a slab of 66 atoms, with about 15 Å or more of each crystal, k-points that span 38 Å or more, a Gaussian smearing of 0.1 eV and no search for lower electronic states. Each crystal's potential comes from a bulk run of its own. The plane waves fade out smoothly around 300 eV in r²SCAN, 300 eV in PBEsol and 570 eV in LAK. The conductance per area, G, is averaged over the electrons' energies at 300 K, with the atoms at rest, and is summed over 941 inequivalent k-points in r²SCAN, which the program refined. With G₁ and G₂ the perfect crystals' ballistic conductances, the specific resistance is 1/G − (1/G₁ + 1/G₂)/2, a formula that takes the arriving electrons' directions to be randomised. 1 fΩ m² is 10⁻¹⁵ Ω m². In r²SCAN, PBEsol and LAK we left out the program's second self-consistent run, at 300 K and on refined k-points.", "structure_found_by": "The clean boundary is flat, ordered and at 0 K. 1,869 trials on interatomic potentials, ranked by the learned potential PET-MAD, proposed its forms. r²SCAN relaxed the best in a periodic bicrystal, whose boundaries are about 14 Å apart, and this is the lowest that ended soundly, or the simplest that ties with it. It was then set between two perfect crystals at r²SCAN's lattice, which were held at the offset of that bicrystal's grains, and r²SCAN relaxed the 20 Å between them again, in a slab with about 7 Å or more of each.", "tests": "On 15 ordered grain boundaries in 11 conductors, 25 Å of each crystal in the slab changed the resistance by at most 0.5%. Relaxing a region about 10 Å thicker around each of those boundaries changed its resistance by at most 2%. As a second code, SIESTA with TBtrans repeated 200 of our smaller ordered boundaries in PBEsol, on the same structures and by the same formula. Of those, 95 had a guest, and 183 were drawn at random. It gave no result on 2 more. Our DFT code's whole resistance differed from SIESTA's by a median 1.3%, and by at most 20%.", "lab_check": "This method missed its lab check. As a share of what measured polycrystals show for each boundary crossed, which is itself uncertain by up to twofold, the median resistance of clean coincidence boundaries was about 90% in Al, 20% in Cu and 20% in Ni. Against less certain measurements it was about 50% in Au and 80% in Mo. Aluminium's coherent twin resisted 9 times as much as in its one measurement, in each of two programs. Earlier studies by this method missed too, as real boundaries in bulk metals resisted more than the calculated ones.", "results": {"r²SCAN": {"specific_resistance_fOhm_m2": 0.288, "conductance_per_fOhm_m2": 1.025, "perfect_crystal's_ballistic_conductance_per_fOhm_m2": 1.45, "percent_of_channels_reflected": 29.5, "program's_estimate_of_the_k_sum's_error_in_the_conductance_percent": 0.5}, "PBEsol": {"specific_resistance_fOhm_m2": 0.252, "conductance_per_fOhm_m2": 1.105, "perfect_crystal's_ballistic_conductance_per_fOhm_m2": 1.53, "percent_of_channels_reflected": 27.9, "program's_estimate_of_the_k_sum's_error_in_the_conductance_percent": 0.5}, "LAK": {"specific_resistance_fOhm_m2": 0.298, "conductance_per_fOhm_m2": 0.9994, "perfect_crystal's_ballistic_conductance_per_fOhm_m2": 1.42, "percent_of_channels_reflected": 29.8, "program's_estimate_of_the_k_sum's_error_in_the_conductance_percent": 0.6}}, "range_across_methods_as_percent_of_their_mean": 16.5, "resistivity_that_one_such_boundary_across_a_line_every_10_nm_would_add_uOhm_cm": {"r²SCAN": 2.88, "PBEsol": 2.52, "LAK": 2.98}, "copper_calculated_likewise": {"boundary": "Σ27 (115)[1-10] symmetric tilt boundary", "specific_resistance_fOhm_m2": {"r²SCAN": 0.122, "PBEsol": 0.122, "LAK": 0.124}, "this_boundary's_over_that": {"r²SCAN": 2.4, "PBEsol": 2.1, "LAK": 2.4}}, "the_boundary": {"about": "In r²SCAN, for the clean boundary in the periodic bicrystal. A bond joins atoms within 3.41 Å. An atom is disturbed if its neighbours lie, as a root mean square, over a tenth of the shortest bond from their places in either grain.", "lattice_constants_A": [3.995, 3.995, 3.995], "energy_J_m2": 0.567, "excess_volume_A3_per_A2": 0.2, "repeat's_area_A2": 20.7, "the_boundary's_plane_is": "a mirror", "disturbed_atoms_per_nm2": 19.3, "net_bonds_missing_per_nm2": 4.8, "shortest_distances_A": {"bicrystal": {"Al–Al": 2.68}, "bulk": {"Al–Al": 2.82}}}, "its_electrons": {"method": "r²SCAN", "percent_reflected_at_0.15_eV_below_the_Fermi_level_at_it_and_0.15_eV_above": [28, 30, 30]}, "structure": {"repeat_in_the_plane_A": [[2.8246, 0.0, 0.0], [1.4123, 7.3387, 0.0]], "lower_crystal": {"fills_the_heights_below_A": 3.946, "vectors_A": [[-2.8246, 0.0, 0.0], [1.4123, -7.3387, 0.0], [0.0, 2.718, 0.7688]], "atoms_A": [["Al", 1.412, 5.98, 6.636]]}, "atoms_between_A": [["Al", 2.825, 5.173, 4.331], ["Al", 1.412, 0.555, 5.092], ["Al", 1.412, 3.267, 5.856], ["Al", 1.412, 5.989, 6.633], ["Al", 2.825, 1.364, 7.39], ["Al", 2.825, 4.09, 8.154], ["Al", 2.825, 6.809, 8.961], ["Al", 1.412, 2.184, 9.674], ["Al", 1.412, 4.885, 10.466], ["Al", 2.825, 0.337, 11.286], ["Al", 2.825, 2.923, 11.976], ["Al", 2.825, 5.835, 12.692], ["Al", 1.412, 1.056, 14.042], ["Al", 1.412, 3.901, 14.042], ["Al", 2.825, 5.835, 15.392], ["Al", 2.825, 2.923, 16.108], ["Al", 2.825, 0.337, 16.797], ["Al", 1.412, 4.885, 17.618], ["Al", 1.412, 2.184, 18.41], ["Al", 2.825, 6.809, 19.123], ["Al", 2.825, 4.09, 19.929], ["Al", 2.825, 1.364, 20.693], ["Al", 1.412, 5.989, 21.451], ["Al", 1.412, 3.267, 22.227], ["Al", 1.412, 0.555, 22.991], ["Al", 2.825, 5.173, 23.753]], "upper_crystal": {"fills_the_heights_above_A": 24.138, "vectors_A": [[2.8246, 0.0, 0.0], [-1.4123, 7.3387, 0.0], [0.0, -2.718, 0.7688]], "atoms_A": [["Al", 2.825, 1.359, 20.678]]}}, "run_times": ["r²SCAN relaxation between two leads, in our DFT code (44 atoms): 30 s on 16 vCPUs (Intel Xeon Platinum 8488C).", "r²SCAN transmission in our DFT code (66 atoms): 435 s on 16 vCPUs (Intel Xeon Platinum 8488C).", "PBEsol transmission in our DFT code (66 atoms): 538 s on 16 vCPUs (Intel Xeon).", "LAK transmission in our DFT code (66 atoms): 237 s on 16 vCPUs (AMD EPYC 9R45)."]}